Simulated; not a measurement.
{"formula": "La8Ge3PTe4", "space_group": "R-3m", "property": "electric field gradients and quadrupole couplings", "method": {"name": "r²SCAN+rVV10", "program": "dft", "known_error": "In our tests on 74 crystals, 83 quadrupole couplings of various elements lay typically 10% from the measured ones, and within 25% four times in five, though small ones can be far off."}, "notes": ["The gradients are for atoms at rest. Vzz is the tensor's principal value of largest size. A coupling is the size of eQVzz/h, for the isotope's tabulated quadrupole moment Q (Stone, IAEA, INDC(NDS)-0833, 2021). A site's number counts its element's sites in the structure's order.", "Spin–orbit coupling is left out, which can move the gradients at and beside Te. In our tests it moved some heavy elements' by next to nothing, and Bi's in Bi₂Se₃ by over half."], "caution": "Some of these results are doubtful; see the notes after them.", "structure": {"cell": {"a": 8.91, "c": 22.354}, "sites": [["La", "6c", 0, 0, 0.2419], ["La", "18h", 0.1662, 0.8338, 0.5741], ["Ge", "9d", 0.5, 0, 0.5], ["P", "3b", 0, 0, 0.5], ["Te", "3a", 0, 0, 0], ["Te", "9e", 0.5, 0, 0]], "relaxed_in": "r²SCAN+rVV10", "starting_structure": "a calculated one from the Alexandria database"}, "values": {"sites": {"La1": {"Vzz_1e21_V_per_m2": 0.3, "asymmetry": 0.0, "Vzz_axis": "along c", "isotope": "139La", "quadrupole_coupling_size_MHz": 1.5, "highest_NQR_line_MHz": 0.321}, "La2": {"Vzz_1e21_V_per_m2": 2.09, "asymmetry": 0.33, "Vzz_axis": "along its bonds to P and Te", "isotope": "139La", "quadrupole_coupling_size_MHz": 10.4, "highest_NQR_line_MHz": 2.21}, "Ge": {"Vzz_1e21_V_per_m2": 1.24, "asymmetry": 0.26, "isotope": "73Ge", "quadrupole_coupling_size_MHz": 5.87, "highest_NQR_line_MHz": 0.973}, "P": {"Vzz_1e21_V_per_m2": 0.58, "asymmetry": 0.0}, "Te1": {"Vzz_1e21_V_per_m2": -0.97, "asymmetry": 0.0}, "Te2": {"Vzz_1e21_V_per_m2": -1.65, "asymmetry": 0.94}}}, "ground_state": {"method": "r²SCAN+rVV10", "program": "dft", "energy_above_hull_meV_per_atom": 0, "magnetic_order": "none"}, "notes_on_the_results": {"notes": ["At Ge, P, Te1 and Te2, a coarser mesh of k-points may change the gradient by up to a quarter, or by 0.04 × 10²¹ V/m² where it is small.", "Where the asymmetry is near 1, Vzz's sign and axis say little."]}, "run_times": {"this_property": ["r²SCAN+rVV10 single point with electric field gradients, 2 runs (16 atoms): 18 s (6×6×6 k-mesh) and 21 s (7×7×7 k-mesh) on 16 vCPUs (AMD EPYC)."]}}